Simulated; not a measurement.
{"series": "recombinative desorption, as the cover of the other sites changes (reaction: H* + H* → H₂(g); crystal: Si; face: (001)-2×1; at the two atoms of one dimer (Ge–H and Ge–H))", "what_changes": "the cover of the other sites", "about": "These values are gathered from the members' own records, and the series may have further members that aren't given here. A pair of members is compared in the methods that have both. The methods disagree on it if two put it in opposite orders, each by more than any stated margin, and it's otherwise too close to tell if one is within that margin. Signs are counted likewise. A percentage is null where the mean size is within the margin. Agreement between methods doesn't show that they're right.", "quantities": [{"quantity": "the barrier from the lowest earlier minimum on the surface to the saddle, in eV", "methods_and_checks": [{"for": ["Cl", "H"], "about": "Plane-wave PAW DFT on slabs in the DFT code, with no zero-point terms. A learned potential proposed the structures, r²SCAN+rVV10 converged them, and any other method is a single point on those. This sort of step missed our check against measurements. Against 6 measured barriers to the desorption of H₂ from Si, Ge and diamond, and of HCl and HBr from Ge, with zero-point terms added and the lowest of our mechanisms for each, r²SCAN+rVV10 was off by 0.33 eV on average (15% of their mean size), and too high in 4. On the same structures the error was 0.34 eV (15%) in HSE06-D3(BJ), 0.43 eV (19%) in rev-vdW-DF2, 0.49 eV (21%) in RPBE. Of 8 differences over 0.3 eV between those cases, r²SCAN+rVV10 had the right sign in 8, and was off by 0.63 eV (39%) on average. Most of the references rest on desorption peaks with an assumed prefactor, and are uncertain by about 15%. The largest misses, on diamond, are each for one mechanism. RPBE has no dispersion term, so can put a state that dispersion binds, as it does a large adsorbed molecule, far too high. The methods' agreement is therefore also counted without it. A value “on a cluster” is a hybrid's on the slab, corrected to the named method on a cluster that is cut from it, and so isn't independent of that hybrid's."}, {"for": ["none"], "about": "Plane-wave PAW DFT on slabs in the DFT code, with no zero-point terms. A learned potential proposed the structures, r²SCAN+rVV10 converged them, and any other method is a single point on those. This sort of step missed our check against measurements. Against 6 measured barriers to the desorption of H₂ from Si, Ge and diamond, and of HCl and HBr from Ge, with zero-point terms added and the lowest of our mechanisms for each, r²SCAN+rVV10 was off by 0.33 eV on average (15% of their mean size), and too high in 4. On the same structures the error was 0.34 eV (15%) in HSE06-D3(BJ), 0.43 eV (19%) in rev-vdW-DF2, 0.49 eV (21%) in RPBE. Of 8 differences over 0.3 eV between those cases, r²SCAN+rVV10 had the right sign in 8, and was off by 0.63 eV (39%) on average. Most of the references rest on desorption peaks with an assumed prefactor, and are uncertain by about 15%. The largest misses, on diamond, are each for one mechanism. RPBE has no dispersion term, so can put a state that dispersion binds, as it does a large adsorbed molecule, far too high. The methods' agreement is therefore also counted without it."}], "members": [{"member": "Cl", "r²SCAN+rVV10": 2.27, "CCSD(T) on a cluster": 2.53, "HSE06-D3(BJ)": 2.29, "rev-vdW-DF2": 2.03, "RPBE": 2.08, "ωB97M-V": 2.59}, {"member": "H", "r²SCAN+rVV10": 2.28, "CCSD(T) on a cluster": 2.55, "HSE06-D3(BJ)": 2.3, "rev-vdW-DF2": 2.04, "RPBE": 2.08, "ωB97M-V": 2.6}, {"member": "none", "note": "Its own record lists a doubt.", "r²SCAN+rVV10": 2.02, "HSE06-D3(BJ)": 2.03, "rev-vdW-DF2": 1.79, "RPBE": 1.83}], "agreement": {"margin": 0.03, "all methods but CCSD(T) on a cluster and RPBE": {"on_each_member's_sign": {"agree": 3, "disagree": 0}, "on_each_pair's_order": {"agree": 2, "disagree": 0, "too_close_to_tell": 1}}, "all methods": {"on_each_member's_sign": {"agree": 3, "disagree": 0}, "on_each_pair's_order": {"agree": 2, "disagree": 0, "too_close_to_tell": 1}}, "HSE06-D3(BJ) against r²SCAN+rVV10": {"on_each_member's_sign": {"agree": 3, "disagree": 0}, "on_each_pair's_order": {"agree": 2, "disagree": 0, "too_close_to_tell": 1}, "mean_difference": 0.0167, "mean_absolute_difference_as_percent_of_the_mean_size": 0.8, "mean_absolute_difference_in_changes_between_members_as_percent_of_their_mean_size": 3.8}, "rev-vdW-DF2 against r²SCAN+rVV10": {"on_each_member's_sign": {"agree": 3, "disagree": 0}, "on_each_pair's_order": {"agree": 2, "disagree": 0, "too_close_to_tell": 1}, "mean_difference": -0.237, "mean_absolute_difference_as_percent_of_the_mean_size": 10.8, "mean_absolute_difference_in_changes_between_members_as_percent_of_their_mean_size": 3.8}, "ωB97M-V against r²SCAN+rVV10": {"on_each_member's_sign": {"agree": 2, "disagree": 0}, "on_each_pair's_order": {"agree": 0, "disagree": 0, "too_close_to_tell": 1}, "mean_difference": 0.32, "mean_absolute_difference_as_percent_of_the_mean_size": 14.1, "mean_absolute_difference_in_changes_between_members_as_percent_of_their_mean_size": null}, "RPBE against r²SCAN+rVV10": {"on_each_member's_sign": {"agree": 3, "disagree": 0}, "on_each_pair's_order": {"agree": 2, "disagree": 0, "too_close_to_tell": 1}, "mean_difference": -0.193, "mean_absolute_difference_as_percent_of_the_mean_size": 8.8, "mean_absolute_difference_in_changes_between_members_as_percent_of_their_mean_size": 3.8}, "CCSD(T) on a cluster against r²SCAN+rVV10": {"on_each_member's_sign": {"agree": 2, "disagree": 0}, "on_each_pair's_order": {"agree": 0, "disagree": 0, "too_close_to_tell": 1}, "mean_difference": 0.265, "mean_absolute_difference_as_percent_of_the_mean_size": 11.6, "mean_absolute_difference_in_changes_between_members_as_percent_of_their_mean_size": null}}}, {"quantity": "the largest rise on the whole way from the reactants to the products, any desorption included, in eV", "methods_and_checks": [{"for": ["Cl", "H"], "about": "Plane-wave PAW DFT on slabs in the DFT code, with no zero-point terms. A learned potential proposed the structures, r²SCAN+rVV10 converged them, and any other method is a single point on those. This sort of step missed our check against measurements. Against 6 measured barriers to the desorption of H₂ from Si, Ge and diamond, and of HCl and HBr from Ge, with zero-point terms added and the lowest of our mechanisms for each, r²SCAN+rVV10 was off by 0.33 eV on average (15% of their mean size), and too high in 4. On the same structures the error was 0.34 eV (15%) in HSE06-D3(BJ), 0.43 eV (19%) in rev-vdW-DF2, 0.49 eV (21%) in RPBE. Of 8 differences over 0.3 eV between those cases, r²SCAN+rVV10 had the right sign in 8, and was off by 0.63 eV (39%) on average. Most of the references rest on desorption peaks with an assumed prefactor, and are uncertain by about 15%. The largest misses, on diamond, are each for one mechanism. RPBE has no dispersion term, so can put a state that dispersion binds, as it does a large adsorbed molecule, far too high. The methods' agreement is therefore also counted without it. A value “on a cluster” is a hybrid's on the slab, corrected to the named method on a cluster that is cut from it, and so isn't independent of that hybrid's."}, {"for": ["none"], "about": "Plane-wave PAW DFT on slabs in the DFT code, with no zero-point terms. A learned potential proposed the structures, r²SCAN+rVV10 converged them, and any other method is a single point on those. This sort of step missed our check against measurements. Against 6 measured barriers to the desorption of H₂ from Si, Ge and diamond, and of HCl and HBr from Ge, with zero-point terms added and the lowest of our mechanisms for each, r²SCAN+rVV10 was off by 0.33 eV on average (15% of their mean size), and too high in 4. On the same structures the error was 0.34 eV (15%) in HSE06-D3(BJ), 0.43 eV (19%) in rev-vdW-DF2, 0.49 eV (21%) in RPBE. Of 8 differences over 0.3 eV between those cases, r²SCAN+rVV10 had the right sign in 8, and was off by 0.63 eV (39%) on average. Most of the references rest on desorption peaks with an assumed prefactor, and are uncertain by about 15%. The largest misses, on diamond, are each for one mechanism. RPBE has no dispersion term, so can put a state that dispersion binds, as it does a large adsorbed molecule, far too high. The methods' agreement is therefore also counted without it."}], "members": [{"member": "Cl", "r²SCAN+rVV10": 2.27, "CCSD(T) on a cluster": 2.53, "HSE06-D3(BJ)": 2.29, "rev-vdW-DF2": 2.03, "RPBE": 2.08, "ωB97M-V": 2.59}, {"member": "H", "r²SCAN+rVV10": 2.28, "CCSD(T) on a cluster": 2.55, "HSE06-D3(BJ)": 2.3, "rev-vdW-DF2": 2.04, "RPBE": 2.08, "ωB97M-V": 2.6}, {"member": "none", "note": "Its own record lists a doubt.", "r²SCAN+rVV10": 2.02, "HSE06-D3(BJ)": 2.03, "rev-vdW-DF2": 1.79, "RPBE": 1.83}], "agreement": {"margin": 0.03, "all methods but CCSD(T) on a cluster and RPBE": {"on_each_member's_sign": {"agree": 3, "disagree": 0}, "on_each_pair's_order": {"agree": 2, "disagree": 0, "too_close_to_tell": 1}}, "all methods": {"on_each_member's_sign": {"agree": 3, "disagree": 0}, "on_each_pair's_order": {"agree": 2, "disagree": 0, "too_close_to_tell": 1}}, "HSE06-D3(BJ) against r²SCAN+rVV10": {"on_each_member's_sign": {"agree": 3, "disagree": 0}, "on_each_pair's_order": {"agree": 2, "disagree": 0, "too_close_to_tell": 1}, "mean_difference": 0.0167, "mean_absolute_difference_as_percent_of_the_mean_size": 0.8, "mean_absolute_difference_in_changes_between_members_as_percent_of_their_mean_size": 3.8}, "rev-vdW-DF2 against r²SCAN+rVV10": {"on_each_member's_sign": {"agree": 3, "disagree": 0}, "on_each_pair's_order": {"agree": 2, "disagree": 0, "too_close_to_tell": 1}, "mean_difference": -0.237, "mean_absolute_difference_as_percent_of_the_mean_size": 10.8, "mean_absolute_difference_in_changes_between_members_as_percent_of_their_mean_size": 3.8}, "ωB97M-V against r²SCAN+rVV10": {"on_each_member's_sign": {"agree": 2, "disagree": 0}, "on_each_pair's_order": {"agree": 0, "disagree": 0, "too_close_to_tell": 1}, "mean_difference": 0.32, "mean_absolute_difference_as_percent_of_the_mean_size": 14.1, "mean_absolute_difference_in_changes_between_members_as_percent_of_their_mean_size": null}, "RPBE against r²SCAN+rVV10": {"on_each_member's_sign": {"agree": 3, "disagree": 0}, "on_each_pair's_order": {"agree": 2, "disagree": 0, "too_close_to_tell": 1}, "mean_difference": -0.193, "mean_absolute_difference_as_percent_of_the_mean_size": 8.8, "mean_absolute_difference_in_changes_between_members_as_percent_of_their_mean_size": 3.8}, "CCSD(T) on a cluster against r²SCAN+rVV10": {"on_each_member's_sign": {"agree": 2, "disagree": 0}, "on_each_pair's_order": {"agree": 0, "disagree": 0, "too_close_to_tell": 1}, "mean_difference": 0.265, "mean_absolute_difference_as_percent_of_the_mean_size": 11.6, "mean_absolute_difference_in_changes_between_members_as_percent_of_their_mean_size": null}}}, {"quantity": "the reaction energy, in eV", "methods_and_checks": [{"for": ["Cl", "H"], "about": "Plane-wave PAW DFT on slabs in the DFT code, with no zero-point terms. A learned potential proposed the structures, r²SCAN+rVV10 converged them, and any other method is a single point on those. This sort of step missed our check against measurements. Against 6 measured barriers to the desorption of H₂ from Si, Ge and diamond, and of HCl and HBr from Ge, with zero-point terms added and the lowest of our mechanisms for each, r²SCAN+rVV10 was off by 0.33 eV on average (15% of their mean size), and too high in 4. On the same structures the error was 0.34 eV (15%) in HSE06-D3(BJ), 0.43 eV (19%) in rev-vdW-DF2, 0.49 eV (21%) in RPBE. Of 8 differences over 0.3 eV between those cases, r²SCAN+rVV10 had the right sign in 8, and was off by 0.63 eV (39%) on average. Most of the references rest on desorption peaks with an assumed prefactor, and are uncertain by about 15%. The largest misses, on diamond, are each for one mechanism. RPBE has no dispersion term, so can put a state that dispersion binds, as it does a large adsorbed molecule, far too high. The methods' agreement is therefore also counted without it. A value “on a cluster” is a hybrid's on the slab, corrected to the named method on a cluster that is cut from it, and so isn't independent of that hybrid's."}, {"for": ["none"], "about": "Plane-wave PAW DFT on slabs in the DFT code, with no zero-point terms. A learned potential proposed the structures, r²SCAN+rVV10 converged them, and any other method is a single point on those. This sort of step missed our check against measurements. Against 6 measured barriers to the desorption of H₂ from Si, Ge and diamond, and of HCl and HBr from Ge, with zero-point terms added and the lowest of our mechanisms for each, r²SCAN+rVV10 was off by 0.33 eV on average (15% of their mean size), and too high in 4. On the same structures the error was 0.34 eV (15%) in HSE06-D3(BJ), 0.43 eV (19%) in rev-vdW-DF2, 0.49 eV (21%) in RPBE. Of 8 differences over 0.3 eV between those cases, r²SCAN+rVV10 had the right sign in 8, and was off by 0.63 eV (39%) on average. Most of the references rest on desorption peaks with an assumed prefactor, and are uncertain by about 15%. The largest misses, on diamond, are each for one mechanism. RPBE has no dispersion term, so can put a state that dispersion binds, as it does a large adsorbed molecule, far too high. The methods' agreement is therefore also counted without it."}], "members": [{"member": "Cl", "r²SCAN+rVV10": 1.56, "CCSD(T) on a cluster": 1.63, "HSE06-D3(BJ)": 1.55, "rev-vdW-DF2": 1.18, "RPBE": 1.02, "ωB97M-V": 1.7}, {"member": "H", "r²SCAN+rVV10": 1.54, "CCSD(T) on a cluster": 1.6, "HSE06-D3(BJ)": 1.54, "rev-vdW-DF2": 1.17, "RPBE": 1.03, "ωB97M-V": 1.69}, {"member": "none", "note": "Its own record lists a doubt.", "r²SCAN+rVV10": 1.33, "HSE06-D3(BJ)": 1.3, "rev-vdW-DF2": 0.97, "RPBE": 0.81}], "agreement": {"margin": 0.03, "all methods but CCSD(T) on a cluster and RPBE": {"on_each_member's_sign": {"agree": 3, "disagree": 0}, "on_each_pair's_order": {"agree": 2, "disagree": 0, "too_close_to_tell": 1}}, "all methods": {"on_each_member's_sign": {"agree": 3, "disagree": 0}, "on_each_pair's_order": {"agree": 2, "disagree": 0, "too_close_to_tell": 1}}, "HSE06-D3(BJ) against r²SCAN+rVV10": {"on_each_member's_sign": {"agree": 3, "disagree": 0}, "on_each_pair's_order": {"agree": 2, "disagree": 0, "too_close_to_tell": 1}, "mean_difference": -0.0133, "mean_absolute_difference_as_percent_of_the_mean_size": 0.9, "mean_absolute_difference_in_changes_between_members_as_percent_of_their_mean_size": 13.0}, "rev-vdW-DF2 against r²SCAN+rVV10": {"on_each_member's_sign": {"agree": 3, "disagree": 0}, "on_each_pair's_order": {"agree": 2, "disagree": 0, "too_close_to_tell": 1}, "mean_difference": -0.37, "mean_absolute_difference_as_percent_of_the_mean_size": 25.1, "mean_absolute_difference_in_changes_between_members_as_percent_of_their_mean_size": 8.7}, "ωB97M-V against r²SCAN+rVV10": {"on_each_member's_sign": {"agree": 2, "disagree": 0}, "on_each_pair's_order": {"agree": 0, "disagree": 0, "too_close_to_tell": 1}, "mean_difference": 0.145, "mean_absolute_difference_as_percent_of_the_mean_size": 9.4, "mean_absolute_difference_in_changes_between_members_as_percent_of_their_mean_size": null}, "RPBE against r²SCAN+rVV10": {"on_each_member's_sign": {"agree": 3, "disagree": 0}, "on_each_pair's_order": {"agree": 2, "disagree": 0, "too_close_to_tell": 1}, "mean_difference": -0.523, "mean_absolute_difference_as_percent_of_the_mean_size": 35.4, "mean_absolute_difference_in_changes_between_members_as_percent_of_their_mean_size": 13.0}, "CCSD(T) on a cluster against r²SCAN+rVV10": {"on_each_member's_sign": {"agree": 2, "disagree": 0}, "on_each_pair's_order": {"agree": 0, "disagree": 0, "too_close_to_tell": 1}, "mean_difference": 0.065, "mean_absolute_difference_as_percent_of_the_mean_size": 4.2, "mean_absolute_difference_in_changes_between_members_as_percent_of_their_mean_size": null}}}]}